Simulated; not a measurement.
{"material": "amorphous Ge₃₂Se₆₈", "family": "selector and phase-change alloys", "design": {"base": "Se", "second": "Ge", "second_percent": 32, "third": null, "third_percent": 0, "fourth": null, "fourth_percent": 0}, "nominal_atomic_percent": {"Ge": 32.0, "Se": 68.0}, "method": "One cell of this glass, which learned potentials quenched from the melt and DFT then relaxed. One cell's values scatter about the glass's. The melts were cooled under a load, which was chosen to bring six trial glasses near their measured densities. So fast a quench leaves more disorder than a real glass has, and the composition may really crystallise or unmix. VASP then calculated the cells in r²SCAN+rVV10 at one k-point, without spin. A cell counts as relaxed if no force is over 0.15 eV/Å. A learned potential proposes how the ions follow a strain or a field, and directions in which it slides are pinned. That can leave one cell's modulus a fifth too high. The moduli are Voigt's averages, an upper bound. Neighbours are counted within 0.4 Å of the sum of their covalent radii but not across four-membered rings, and their means are over the atoms. The mean bond length averages each kind of bond's median. The formation energy is from the elements' crystals and molecules, whose runs had their own cutoff and k-meshes, with no correction. The electrons' responses are plain r²SCAN's. The spectrum is of independent electrons on a finer mesh, with the empty bands raised by HSE06's shift. Tauc's line is fitted where α is 100,000 to 400,000 per cm. The index is at 1550 nm, from that spectrum alone. The index leaves out the defects' absorption, below the Tauc gap or under 0.25 eV in r²SCAN. A nearly gapless cell's index can be a fifth from the others'.", "check_against_measurements": {"summary": "Against measurements on chalcogenide films and glasses, this method's mean error, and its root-mean-square error in a change, were: density 3% low and 4% (32 cases, and 1 with no value); Young's modulus 14% low and 20% (32 cases); index 7% high and 11% (18 cases); dielectric constant κ 4% high and 24% (8 cases, and 2 with no value); Tauc gap 22% low and 29% (27 cases). Over amorphous materials of all sorts, they were 1% high and 2% for 50 bond lengths, and 1% high and 13% for 53 coordination numbers. Between like materials the Tauc gap did no better than predicting no change. There were too few cases to judge dielectric constant κ. No formation energy or thermal conductivity was compared.", "properties": {"density": {"bar": "met", "least_change_taken_as_resolved": "10%"}, "Young's modulus": {"bar": "missed, with an error in a change of 20%, against a bar of 13% and 44% for predicting no change", "least_change_taken_as_resolved": "22%"}, "refractive index": {"bar": "missed, with an error in a change of 11%, against a bar of 3.5% and 22% for predicting no change", "least_change_taken_as_resolved": "13%"}, "mean bond length": {"bar": "missed, with an error in a change of 2.7% among films, against a bar of 2% and 22% for predicting no change", "least_change_taken_as_resolved": "4%"}, "mean coordination number": {"bar": "missed, with an error in a change of 13% (15% among films), against a bar of 10% and 69% for predicting no change", "least_change_taken_as_resolved": "17%"}}, "failed": {"Tauc gap, between like materials": "an error in a change of 29%, against a bar of 9% and 24% for predicting no change"}}, "atoms_in_the_cell": {"Ge": 32, "Se": 68}, "density_g_per_cm3": 4.169, "youngs_modulus_gpa": 17.364, "mean_coordination": 2.64, "mean_bond_length_angstrom": 2.379, "formation_energy_ev_per_atom": -0.193, "static_dielectric_constant": 8.682, "refractive_index": 2.481, "tauc_gap_ev": 1.596, "bulk_modulus_gpa": 12.937, "shear_modulus_gpa": 6.803, "electronic_dielectric_constant": 6.057, "hse06_gap_between_levels_at_gamma_ev": 1.587, "failures": [], "structure_from_the_learned_potential": {"cubic_cell_side_angstrom": 14.485, "positions_angstrom": {"Ge": [[7.979, 8.296, 0.898], [3.059, 11.441, 1.979], [14.248, 6.38, 3.643], [2.482, 12.864, 8.703], [0.573, 4.175, 11.887], [5.153, 5.773, 0.541], [11.982, 2.188, 6.139], [1.074, 7.054, 10.941], [7.952, 4.437, 10.204], [8.095, 11.126, 7.667], [5.144, 4.332, 6.023], [11.61, 7.722, 1.534], [8.285, 9.982, 4.395], [1.845, 9.849, 8.784], [4.025, 13.333, 11.951], [10.048, 6.39, 12.783], [6.732, 11.228, 10.916], [4.628, 8.788, 0.394], [0.928, 14.008, 3.777], [5.373, 3.532, 2.411], [1.422, 7.665, 5.931], [0.906, 0.783, 12.986], [8.76, 14.124, 11.939], [4.625, 0.997, 4.85], [13.351, 0.997, 3.675], [8.837, 3.878, 6.794], [11.855, 8.189, 11.048], [14.044, 3.33, 0.843], [11.875, 13.656, 13.686], [5.572, 12.209, 3.592], [10.148, 1.562, 9.199], [11.975, 10.739, 0.422]], "Se": [[3.796, 7.675, 6.184], [13.49, 8.908, 0.676], [0.903, 11.647, 10.002], [1.232, 1.628, 0.675], [0.169, 5.214, 9.757], [4.846, 2.16, 6.912], [9.98, 12.098, 6.67], [6.828, 12.586, 8.964], [13.109, 3.933, 13.219], [0.118, 8.913, 7.492], [0.845, 12.195, 2.246], [11.843, 11.497, 12.686], [4.504, 11.014, 11.639], [14.171, 2.514, 5.329], [12.351, 1.971, 8.463], [2.489, 1.333, 3.797], [6.722, 9.917, 6.207], [10.471, 10.179, 5.404], [6.909, 1.149, 11.683], [2.005, 13.166, 13.181], [7.268, 8.926, 10.464], [9.184, 5.495, 8.47], [4.046, 3.685, 0.411], [5.479, 0.177, 13.265], [8.152, 11.948, 12.636], [10.255, 8.752, 12.707], [10.691, 5.776, 0.532], [10.239, 13.84, 10.092], [6.47, 10.217, 0.628], [14.084, 8.877, 11.477], [8.497, 1.623, 7.502], [12.238, 2.29, 1.958], [7.88, 5.61, 12.312], [7.924, 12.03, 3.239], [1.772, 2.204, 11.304], [11.237, 9.638, 9.234], [5.799, 3.882, 9.774], [13.205, 0.419, 12.175], [1.924, 5.887, 12.818], [0.69, 5.261, 1.758], [0.94, 8.449, 3.733], [10.765, 4.074, 5.431], [10.144, 9.671, 1.645], [2.952, 8.162, 10.052], [11.417, 0.246, 4.868], [0.391, 5.535, 5.776], [4.158, 10.303, 3.757], [7.99, 7.899, 3.381], [12.276, 12.899, 1.433], [7.321, 4.692, 5.186], [5.252, 13.372, 5.651], [4.391, 5.905, 7.668], [9.86, 0.374, 13.915], [11.542, 5.858, 10.994], [5.131, 7.227, 13.149], [6.269, 1.495, 3.176], [3.511, 11.026, 7.601], [3.868, 4.491, 4.009], [3.925, 14.388, 9.835], [2.663, 10.084, 0.075], [4.196, 7.248, 2.122], [0.521, 12.91, 5.834], [11.899, 6.822, 3.7], [4.546, 13.267, 1.735], [1.441, 14.479, 7.318], [8.944, 9.035, 8.795], [9.578, 2.856, 11.076], [7.134, 4.933, 1.605]]}}, "structure_relaxed_by_dft": {"cubic_cell_side_angstrom": 14.525, "positions_angstrom": {"Ge": [[8.004, 8.363, 0.892], [3.073, 11.457, 1.989], [14.322, 6.387, 3.642], [2.511, 12.903, 8.694], [0.571, 4.223, 11.975], [5.19, 5.803, 0.565], [12.024, 2.164, 6.12], [1.044, 7.115, 11.006], [7.965, 4.408, 10.191], [8.104, 11.191, 7.684], [5.172, 4.354, 6.087], [11.632, 7.726, 1.54], [8.261, 10.036, 4.414], [1.853, 9.875, 8.809], [4.03, 13.388, 11.974], [10.0, 6.38, 12.823], [6.74, 11.3, 10.936], [4.687, 8.846, 0.417], [0.986, 14.036, 3.733], [5.39, 3.554, 2.456], [1.476, 7.691, 5.926], [0.922, 0.785, 13.017], [8.795, 14.177, 11.94], [4.604, 1.03, 4.883], [13.439, 0.965, 3.668], [8.862, 3.852, 6.804], [11.834, 8.184, 11.097], [14.095, 3.314, 0.858], [11.915, 13.691, 13.715], [5.549, 12.27, 3.655], [10.185, 1.519, 9.2], [12.007, 10.737, 0.374]], "Se": [[3.832, 7.72, 6.271], [13.497, 8.873, 0.619], [0.901, 11.708, 9.979], [1.256, 1.63, 0.67], [0.145, 5.252, 9.844], [4.863, 2.168, 6.956], [10.01, 12.136, 6.701], [6.815, 12.65, 8.982], [13.145, 3.983, 13.309], [0.15, 8.889, 7.515], [0.844, 12.183, 2.237], [11.875, 11.535, 12.687], [4.515, 11.061, 11.673], [14.221, 2.507, 5.327], [12.386, 1.91, 8.438], [2.495, 1.364, 3.76], [6.706, 9.964, 6.241], [10.437, 10.212, 5.418], [6.933, 1.153, 11.708], [2.038, 13.22, 13.257], [7.253, 8.991, 10.445], [9.218, 5.475, 8.477], [4.034, 3.733, 0.467], [5.496, 0.181, 13.276], [8.169, 12.01, 12.652], [10.186, 8.743, 12.71], [10.63, 5.806, 0.551], [10.277, 13.839, 10.093], [6.507, 10.301, 0.64], [14.057, 8.946, 11.441], [8.522, 1.592, 7.505], [12.299, 2.243, 1.963], [7.858, 5.557, 12.31], [7.907, 12.102, 3.307], [1.769, 2.255, 11.357], [11.213, 9.688, 9.321], [5.791, 3.898, 9.745], [13.257, 0.428, 12.21], [1.893, 5.976, 12.9], [0.753, 5.199, 1.813], [0.956, 8.474, 3.722], [10.792, 4.057, 5.447], [10.193, 9.704, 1.662], [2.932, 8.231, 10.155], [11.469, 0.227, 4.824], [0.446, 5.56, 5.784], [4.168, 10.334, 3.791], [8.051, 7.948, 3.382], [12.284, 12.892, 1.411], [7.345, 4.672, 5.209], [5.227, 13.439, 5.704], [4.475, 5.925, 7.752], [9.892, 0.365, 13.924], [11.52, 5.853, 11.054], [5.213, 7.276, 13.22], [6.261, 1.497, 3.21], [3.526, 11.035, 7.61], [3.891, 4.514, 4.069], [3.904, 14.45, 9.86], [2.697, 10.099, 0.081], [4.295, 7.306, 2.168], [0.674, 12.899, 5.774], [11.961, 6.807, 3.696], [4.534, 13.312, 1.782], [1.496, 14.514, 7.277], [8.948, 9.067, 8.802], [9.589, 2.824, 11.065], [7.174, 4.903, 1.595]]}}, "run_times": ["melt and quench on a learned NEP in LAMMPS, and an anneal on PET-MAD-S 1.6, 6 runs (100 atoms): 703 to 922 s each on 4 vCPUs (Intel Xeon).", "r²SCAN+rVV10 relaxation in VASP, 6 runs (100 atoms): 355 to 1,779 s each on 16 vCPUs (AMD EPYC, Intel Xeon).", "r²SCAN response to a field in VASP, 4 runs (100 atoms): 1,090 to 2,233 s each on 16 vCPUs (AMD EPYC, Intel Xeon).", "r²SCAN+rVV10 force constants in VASP, 4 runs (100 atoms): 424 to 701 s each on 16 vCPUs (AMD EPYC, Intel Xeon).", "r²SCAN+rVV10 elastic constants in VASP, 6 runs (100 atoms): 598 to 1,187 s each on 16 vCPUs (AMD EPYC, Intel Xeon).", "HSE06 levels in VASP, 4 runs (100 atoms): 159 to 283 s each on 16 vCPUs (AMD EPYC, Intel Xeon).", "r²SCAN optical spectrum in VASP, 4 runs (100 atoms): 436 to 588 s each on 16 vCPUs (AMD EPYC, Intel Xeon)."]}